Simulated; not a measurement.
{"formula": "K3Sr2UTe6", "space_group": "C2/m", "property": "magnetic ground state among collinear orders", "method": {"name": "r²SCAN+rVV10", "program": "dft", "known_error": "On compounds of Ce, Yb and the actinides in our tests, it told rightly whether a magnet has a net moment or is an antiferromagnet in 29 of 41, and gave moments to 30 of 43 that have no magnetic order. Its competing phases and elements may have used any of our builds. Put on one zero, their energies agreed within 0.13 meV per atom in nine of ten, but about one magnetic run in fifty ended in another state."}, "notes": ["The moments are spins alone, and a site's is that within a sphere whose radius is about 0.4 of its atom's shortest bond.", "A label such as Te1 counts that element's sites, in the structure's order.", "The values with spin–orbit coupling rest on a further run, with no atom moved and the spins started along c. All the others leave it out. A small change in an actinide's spin doesn't show that the coupling matters little.", "A partly filled 5f shell has several states in r²SCAN, and a calculation can end in one that is up to 0.1 eV per atom above the lowest, with another gap and another ranking of the magnetic orders.", "The moments on uranium are the spins alone, without the orbital moment, which opposes the spin and is usually as large or larger. The real moments on uranium, and their order, may be quite different, or they may vanish.", "With moments on an open 5f shell, the gap in r²SCAN+rVV10 was typically one to two thirds of HSE06's in our tests, both without spin–orbit coupling, which may narrow them."], "caution": "Some of these results are doubtful; see the notes after them.", "values": {"magnetic_order": "antiferromagnetic", "kind_of_order_is_decided_in_this_method": true, "net_moment_μB_per_formula_unit": 0.0, "site_moments_μB": {"U": [1.7, -1.7], "Te1": [0.07, -0.07], "Te2": [0.07, -0.07]}, "with_spin_orbit": {"sizes_of_spin_moments_μB": {"U": 1.52}}, "without_it_on_the_same_k_points": {"sizes_of_spin_moments_μB": {"U": 1.7}}, "list_of_orders": [{"order": "the ground state's order (spins opposed in all of the U–U pairs at 8.07 Å and all at 8.48 Å)", "energy_meV_per_magnetic_atom": -7.9}, {"order": "spins opposed in half of the U–U pairs at 8.07 Å and all at 8.48 Å", "energy_meV_per_magnetic_atom": -7.4}, {"order": "spins opposed in half of the U–U pairs at 8.07 Å and none at 8.48 Å", "energy_meV_per_magnetic_atom": -7.2}, {"order": "spins opposed in all of the U–U pairs at 8.07 Å and none at 8.48 Å", "energy_meV_per_magnetic_atom": -6.9}, {"order": "parallel spins", "energy_meV_per_magnetic_atom": 0}]}, "structure": {"cell": {"a": 8.08, "b": 13.975, "c": 8.478, "beta": 108.58}, "sites": [["K", "2a", 0, 0, 0], ["K", "4g", 0, 0.3253, 0], ["Sr", "4h", 0, 0.1656, 0.5], ["U", "2d", 0, 0.5, 0.5], ["Te", "4i", 0.2696, 0, 0.719], ["Te", "8j", 0.2254, 0.3467, 0.7171]], "relaxed_in": "r²SCAN+rVV10", "starting_structure": "a calculated one from the Alexandria database"}, "ground_state": {"method": "r²SCAN+rVV10", "program": "dft", "energy_above_hull_meV_per_atom": 0}, "notes_on_the_results": {"notes": ["By their coarse meshes of k-points, the list's energies can be several meV off.", "Spins are opposed in 2/3 of the U–U pairs at 8.07 Å and in all at 8.48 Å. With its spins parallel, the net moment is 1.00 μB per formula unit, which counts the spin outside the spheres too.", "This is the lowest state found from seven collinear starts. The list's distances and energies, per U, are from rougher runs with fewer k-points, on the structure relaxed from parallel spins. With the full k-points, and relaxed only where that promised a gain, this state lies 7.9 meV per U below parallel spins. Relaxing this order promised next to no gain, so its structure is the one to which the parallel start relaxed. The list leaves out further states, from −3.3 up."]}}